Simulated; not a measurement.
{"title": "Ligand's removal by adsorbed hydrogen, on bare Ru(0001): first CpH dissociates at a bond to H; and in this step the two parts join again and leave", "sort": "ligand's removal by adsorbed hydrogen", "process": "Steps of this sort occur in the reducing step of a metal's deposition. These molecules and this surface are one of many combinations that were calculated for comparison, and need not be a working process.", "equation": "C₅H₅* + H* → CpH", "notation": "A star marks what is bound to the surface.", "surface": "bare Ru(0001), carrying the product of CpH → C₅H₅* + H*", "molecules": ["CpH, cyclopentadiene"], "series": [{"series": "on several surfaces: first CpH dissociates at a bond to H; and in this step the two parts join again and leave", "what_changes": "the surface", "here": "bare Ru(0001)"}, {"series": "on bare Ru(0001): first HL dissociates at a bond to H; and in this step the two parts join again and leave", "what_changes": "the ligand L", "here": "Cp"}], "method": {"slab": "The slab was cut from the bulk crystal, with 4 atomic layers. The lowest 2 are held at the bulk's places. The cell has r²SCAN+rVV10's own lattice constants. For this record DFT relaxed all but the 32 held atoms of the slab's 75 (Ru₆₄C₅H₆), in a periodic cell of 10.79 by 10.79 Å at 120° (1.01 nm²) that is 22.5 Å high.", "dft": "Plane-wave PAW DFT in our DFT code, with a cutoff of 510 eV (around which the plane waves fade out), a 3×3 mesh of k-points shifted from Γ by 0.5 and 0.5 of a step, Gaussian smearing of 0.2 eV and a dipole correction. Each gas is one molecule in a box, at the same cutoff. Structures were converged on r²SCAN+rVV10's own forces, to 0.03 eV/Å unless a doubt says otherwise, by our optimiser, in which a learned potential only chooses the next point. Each energy is then a single point with a search for lower electronic states, magnetic ones included. The values in rev-vdW-DF2 and RPBE are such single points on r²SCAN+rVV10's structures, and not those methods' own minima or saddles. RPBE has no dispersion term, so can put a state that dispersion binds, as it does a large adsorbed molecule, far too high.", "search": "Paths were searched with the potential PET-MAD (PET-MAD-S 1.6, learned from r²SCAN without spin), with D3(BJ) added. From 5 choices of reacting atoms it relaxed 197 poses with the bonds half made, tried to climb from 9 of them to saddles, and drove the bonds from 20 other starts, and found 26 paths, repeats included. A second learned potential made 129 further searches for saddles. The path that is given began as the second potential's proposal. 6 of the lowest paths were then tried in DFT. The record gives one that runs downhill from the gas if there is one, and otherwise the lowest, preferring those without side reactions. Each saddle has a negative curvature in DFT, and was followed down on both sides. A lower path, or another reaction altogether, may exist.", "zero_point_terms": "They are harmonic, from the vibrations of 16 atoms at and around the reacting bonds, with all the others held. Each is for r²SCAN+rVV10's own states, and needn't suit a method whose value is between others.", "warnings": "The optimiser's points go through the program's interface for dynamics, which can warn of a trajectory's energy whenever the search jumps to an unrelated structure. A real change of electronic state at a given structure shows against its single point, and is then listed as a doubt."}, "known_errors": ["Too few measurements were found to check this sort of step. Against the barrier to H₂'s desorption from Cu(111), derived from experiments, r²SCAN+rVV10 was 0.10 eV too high (11% of its size). On the same structures the error was 0.01 eV (1%) in rev-vdW-DF2, 0.01 eV (1%) in RPBE.", "In 97 random steps of this kind, searched with one potential, a second search with twice the tries found a path more than 0.1 eV lower, or one with no barrier, in 16, where barriers averaged 0.9 eV. Three slower ones hadn't ended, and neither search can find a mechanism that wasn't among its routes.", "On our structures, mostly of non-metals, VASP's single points repeated 133 of r²SCAN+rVV10's barriers to 0.008 eV on average (1% of their mean size), and 159 reaction energies to 0.012 eV (1%). A finer k-mesh moved such values by under 0.01 eV on average (under 1%), and by 0.17 eV at most.", "Energies are electronic ones, extrapolated to no smearing, with no zero-point, thermal or entropy terms and no spin–orbit coupling. They hold for this slab and coverage, and the slab's size wasn't varied for this case."], "reacting_bonds": {"site_and_mechanism": "from neighbouring sites", "bonds_to_form": ["H72–C67"], "bonds_free_to_break_or_stay": ["H72–Ru54", "H72–Ru55", "H72–Ru59", "C65–Ru56", "C66–Ru55", "C67–Ru55", "C68–Ru51", "C69–Ru51", "C69–Ru56"]}, "outcome": "One saddle was found on the path. The path's largest rise is from the surface before the step to the products apart.", "values": [{"quantity": "barrier", "definition": "The energy of the saddle less that of the surface before the step. The path itself starts 0.21 eV above the latter, and no barrier between those two was calculated.", "eV": {"r²SCAN+rVV10": 0.89, "rev-vdW-DF2": 0.83, "RPBE": 0.79}, "agreement": "The slab's 2 methods with dispersion span 0.06 eV, or 7% of r²SCAN+rVV10's value.", "zero_point_term_to_add_eV": {"r²SCAN+rVV10": -0.02}}, {"quantity": "reverse barrier", "definition": "The energy of the saddle less that of the path's end.", "eV": {"r²SCAN+rVV10": 0.25, "rev-vdW-DF2": 0.23, "RPBE": 0.31}, "agreement": "The slab's 2 methods with dispersion span 0.02 eV, or 8% of r²SCAN+rVV10's value.", "zero_point_term_to_add_eV": {"r²SCAN+rVV10": -0.14}}, {"quantity": "largest rise", "definition": "Each method's own largest rise from one state to a later one, between the reactants and the products, among the states that it calculated. In r²SCAN+rVV10 it's from the surface before the step to the products apart.", "eV": {"r²SCAN+rVV10": 3.31, "rev-vdW-DF2": 2.9, "RPBE": 1.27}, "agreement": "The slab's 2 methods with dispersion span 0.41 eV, or 12% of r²SCAN+rVV10's value.", "zero_point_term_to_add_eV": {"r²SCAN+rVV10": 0.11}}, {"quantity": "reaction energy", "definition": "The energy of the products apart less that of the surface before the step. It's negative where the step releases energy. The surface after was relaxed from this path's end, and may not be in its lowest form.", "eV": {"r²SCAN+rVV10": 3.31, "rev-vdW-DF2": 2.9, "RPBE": 1.27}, "agreement": "The slab's 2 methods with dispersion agree on the sign, and span 0.41 eV, or 12% of r²SCAN+rVV10's value. RPBE, without dispersion, has the same sign as r²SCAN+rVV10.", "zero_point_term_to_add_eV": {"r²SCAN+rVV10": 0.11}}, {"quantity": "reaction energy before anything leaves", "definition": "The energy of the path's end less that of the surface before the step.", "eV": {"r²SCAN+rVV10": 0.64, "rev-vdW-DF2": 0.6, "RPBE": 0.47}, "agreement": "The slab's 2 methods with dispersion agree on the sign, and span 0.04 eV, or 6% of r²SCAN+rVV10's value. RPBE, without dispersion, has the same sign as r²SCAN+rVV10.", "zero_point_term_to_add_eV": {"r²SCAN+rVV10": 0.11}}, {"quantity": "desorption energy of what leaves", "definition": "The energy of the products apart less that of the path's end. It includes the surface's relaxation afterwards, and no barrier to it was searched for.", "eV": {"r²SCAN+rVV10": 2.66, "rev-vdW-DF2": 2.31, "RPBE": 0.8}, "agreement": "The slab's 2 methods with dispersion agree on the sign, and span 0.35 eV, or 13% of r²SCAN+rVV10's value. RPBE, without dispersion, has the same sign as r²SCAN+rVV10.", "zero_point_term_to_add_eV": {"r²SCAN+rVV10": 0.0}}], "rate_constants": {"about": "log₁₀ of rates in s⁻¹ over one saddle at one site, by harmonic transition-state theory. Each takes its method's energies, and r²SCAN+rVV10's quantum vibrations of the atoms that the zero-point terms cover, with those under 50 cm⁻¹ raised to that. The spread is that of the methods with dispersion. It isn't the whole error, since tunnelling, other paths, anharmonic motion and the other atoms' entropy are left out. None is given where a barrier is too low for the theory, or from a molecule that the method binds by under 3kT. They haven't been checked against measurements, and aren't rates of growth or etching.", "tables": [{"of": "From the surface before the step over the saddle. The products lie above this saddle, so the whole step can be far slower.", "rates": [{"celsius": 100, "log10_per_second": {"r²SCAN+rVV10": 1.2, "rev-vdW-DF2": 2.0, "RPBE": 2.6}, "spread_in_decades": 0.8}, {"celsius": 200, "log10_per_second": {"r²SCAN+rVV10": 3.7, "rev-vdW-DF2": 4.4, "RPBE": 4.8}, "spread_in_decades": 0.7}, {"celsius": 300, "log10_per_second": {"r²SCAN+rVV10": 5.4, "rev-vdW-DF2": 5.9, "RPBE": 6.3}, "spread_in_decades": 0.5}, {"celsius": 400, "log10_per_second": {"r²SCAN+rVV10": 6.6, "rev-vdW-DF2": 7.0, "RPBE": 7.3}, "spread_in_decades": 0.4}]}, {"of": "Backwards from the path's end over the saddle. The molecule can desorb instead, so this doesn't rank gases by how readily they react.", "rates": [{"celsius": 100, "log10_per_second": {"r²SCAN+rVV10": 11.4, "rev-vdW-DF2": 11.5, "RPBE": 10.4}, "spread_in_decades": 0.1}, {"celsius": 200, "log10_per_second": {"r²SCAN+rVV10": 11.8, "rev-vdW-DF2": 11.9, "RPBE": 11.0}, "spread_in_decades": 0.1}, {"celsius": 300, "log10_per_second": {"r²SCAN+rVV10": 12.0, "rev-vdW-DF2": 12.2, "RPBE": 11.5}, "spread_in_decades": 0.2}]}]}, "notes": ["A separate search over sites and conformers found no product of this equation alone that lies more than 0.05 eV below this path's."], "states": {"about": "All of these are r²SCAN+rVV10's, unless a key names another method. An atom's number is its place in the cell, and a bonded neighbour is any atom within about 1.3 times the sum of the covalent radii, which at a saddle can be a mere contact. Energies count from the surface before the step, with any arriving gas far away. An imaginary wavenumber is from DFT's curvature along a direction that the optimiser's model gave, so its size is a lower limit. Where a molecule has no bound empty level, its LUMO is a state of its box. A d band's centre is taken from 10 eV below the Fermi level to 5 eV above. The dipole is the whole cell's, and is positive where its positive end is on top.", "in_order": [{"state": "the surface before the step", "is": "a minimum", "energy_eV": 0.0, "lengths_Å": {"H72–C67": 2.75, "H72–Ru54": 1.88, "H72–Ru55": 1.85, "H72–Ru59": 1.88, "C65–Ru56": 2.16, "C66–Ru55": 2.32, "C67–Ru55": 2.32, "C68–Ru51": 2.16, "C69–Ru51": 2.55, "C69–Ru56": 2.55}, "bonded_neighbours_Å": {"Ru51": "C68 2.16, 9 Ru at 2.57 to 2.75", "Ru54": "H72 1.88, 9 Ru at 2.57 to 2.77", "Ru55": "H72 1.85, C66 2.32, C67 2.32, 9 Ru at 2.70 to 2.77", "Ru56": "C65 2.16, 9 Ru at 2.57 to 2.75", "Ru59": "H72 1.88, 9 Ru at 2.57 to 2.77", "C65": "H70 1.08, C69 1.45, C66 1.46, Ru56 2.16", "C66": "H71 1.08, C67 1.43, C65 1.46, Ru55 2.32", "C67": "H73 1.08, C66 1.43, C68 1.46, Ru55 2.32", "C68": "H74 1.08, C69 1.44, C67 1.46, Ru51 2.16", "C69": "H75 1.09, C68 1.44, C65 1.45", "H72": "Ru55 1.85, Ru59 1.88, Ru54 1.88"}, "bader_charges_e": {"Ru51": 0.12, "Ru54": 0.02, "Ru55": 0.15, "Ru56": 0.12, "Ru59": 0.02, "C65": -0.13, "C66": -0.12, "C67": -0.12, "C68": -0.13, "C69": -0.15, "H72": -0.28}, "work_function_eV": 4.3, "d_band_centres_from_the_fermi_level_eV": {"Ru51": -1.72, "Ru54": -1.74, "Ru55": -1.66, "Ru56": -1.72, "Ru59": -1.74}, "dipole_e_Å": 0.48}, {"state": "the path's start", "is": "a minimum", "energy_eV": 0.21, "lengths_Å": {"H72–C67": 2.49, "H72–Ru54": 1.79, "H72–Ru55": 1.91, "H72–Ru59": 3.28, "C65–Ru56": 2.25, "C66–Ru55": 2.87, "C67–Ru55": 2.19, "C68–Ru51": 2.27, "C69–Ru51": 2.31, "C69–Ru56": 2.96}, "other_bonds_since_the_reactants": "Ru50–H72 and Ru56–C66 formed"}, {"state": "the saddle", "is": "a saddle", "energy_eV": 0.89, "lengths_Å": {"H72–C67": 1.39, "H72–Ru54": 2.39, "H72–Ru55": 1.72, "H72–Ru59": 3.31, "C65–Ru56": 2.13, "C66–Ru55": 2.38, "C67–Ru55": 2.26, "C68–Ru51": 2.2, "C69–Ru51": 2.37, "C69–Ru56": 2.77}, "angles_deg": {"Ru54–H72–C67": 167, "Ru55–H72–C67": 93, "Ru59–H72–C67": 113, "Ru55–C67–H72": 49}, "imaginary_wavenumber_per_cm": 716, "bonded_neighbours_Å": {"Ru51": "C68 2.20, C69 2.37, 9 Ru at 2.65 to 2.74", "Ru54": "9 Ru at 2.55 to 2.73", "Ru55": "H72 1.72, C67 2.26, C66 2.38, 9 Ru at 2.65 to 2.76", "Ru56": "C65 2.13, 9 Ru at 2.56 to 2.75", "Ru59": "9 Ru at 2.54 to 2.72", "C65": "H70 1.08, C66 1.46, C69 1.46, Ru56 2.13", "C66": "H71 1.09, C65 1.46, C67 1.48, Ru55 2.38", "C67": "H73 1.09, H72 1.39, C66 1.48, C68 1.50, Ru55 2.26", "C68": "H74 1.08, C69 1.43, C67 1.50, Ru51 2.20", "C69": "H75 1.09, C68 1.43, C65 1.46, Ru51 2.37", "H72": "C67 1.39, Ru55 1.72"}, "bader_charges_e": {"Ru51": 0.08, "Ru54": -0.05, "Ru55": 0.09, "Ru56": 0.12, "Ru59": -0.06, "C65": -0.12, "C66": -0.16, "C67": -0.1, "C68": -0.13, "C69": -0.13, "H72": -0.04}, "work_function_eV": 4.13, "dipole_e_Å": 0.58}, {"state": "the path's end", "is": "a minimum", "energy_eV": 0.64, "lengths_Å": {"H72–C67": 1.14, "H72–Ru54": 3.23, "H72–Ru55": 1.95, "H72–Ru59": 3.22, "C65–Ru56": 2.26, "C66–Ru55": 3.05, "C67–Ru55": 2.6, "C68–Ru51": 2.17, "C69–Ru51": 2.26, "C69–Ru56": 3.02}, "bonded_neighbours_Å": {"Ru51": "C68 2.17, C69 2.26, 9 Ru at 2.65 to 2.73", "Ru54": "9 Ru at 2.55 to 2.72", "Ru55": "H72 1.95, 9 Ru at 2.57 to 2.73", "Ru56": "C66 2.17, C65 2.26, 9 Ru at 2.65 to 2.73", "Ru59": "9 Ru at 2.55 to 2.72", "C65": "H70 1.08, C66 1.44, C69 1.47, Ru56 2.26", "C66": "H71 1.08, C65 1.44, C67 1.52, Ru56 2.17", "C67": "H73 1.10, H72 1.14, C68 1.52, C66 1.52", "C68": "H74 1.08, C69 1.44, C67 1.52, Ru51 2.17", "C69": "H75 1.08, C68 1.44, C65 1.47, Ru51 2.26", "H72": "C67 1.14, Ru55 1.95"}, "bader_charges_e": {"Ru51": 0.1, "Ru54": -0.07, "Ru55": 0.04, "Ru56": 0.1, "Ru59": -0.07, "C65": -0.15, "C66": -0.13, "C67": 0.01, "C68": -0.13, "C69": -0.15, "H72": -0.04}, "work_function_eV": 4.15, "dipole_e_Å": 0.56, "other_bonds_since_the_reactants": "Ru56–C66 formed"}, {"state": "the surface after the step", "is": "a minimum", "bonded_neighbours_Å": {"Ru51": "9 Ru at 2.57 to 2.70", "Ru54": "9 Ru at 2.57 to 2.70", "Ru55": "9 Ru at 2.57 to 2.70", "Ru56": "9 Ru at 2.57 to 2.70", "Ru59": "9 Ru at 2.57 to 2.70"}, "bader_charges_e": {"Ru51": -0.06, "Ru54": -0.06, "Ru55": -0.06, "Ru56": -0.06, "Ru59": -0.06}, "work_function_eV": 5.15, "dipole_e_Å": 0.02}, {"state": "the leaving gas", "is": "a molecule of C₅H₆", "lengths_Å": {"H72–C67": 1.1}, "bonded_neighbours_Å": {"C65": "H70 1.08, C66 1.35, C69 1.46", "C66": "H71 1.08, C65 1.35, C67 1.50", "C67": "H72 1.10, H73 1.10, C66 1.50, C68 1.50", "C68": "H74 1.08, C69 1.35, C67 1.50", "C69": "H75 1.08, C68 1.35, C65 1.46", "H72": "C67 1.10"}, "bader_charges_e": {"C65": -0.04, "C66": -0.05, "C67": 0.02, "C68": -0.05, "C69": -0.04, "H72": 0.03}, "homo_lumo_gap_eV": {"r²SCAN+rVV10": 4.15}}]}, "structures": {"about": "Positions in Å of the reacting groups and the atoms that hold them, with the vacuum along +z. The slab is periodic in its plane, so two bonded atoms may be printed a cell apart. The minima and saddles are r²SCAN+rVV10's.", "the path's start": "Ru50 -0.05 3.06 12.31; Ru51 -1.36 5.45 12.39; Ru54 2.76 3.08 12.32; Ru55 1.34 5.47 12.39; Ru56 0.01 7.81 12.36; Ru59 4.07 5.45 12.30; C65 -0.72 7.66 14.48; C66 0.67 7.32 14.48; C67 0.82 5.87 14.48; C68 -0.55 5.32 14.51; C69 -1.48 6.40 14.50; H70 -1.12 8.59 14.84; H71 1.45 7.99 14.82; H72 1.41 3.78 13.26; H73 1.61 5.40 15.05; H74 -0.77 4.33 14.89; H75 -2.49 6.33 14.87", "the saddle": "Ru50 -0.02 3.07 12.29; Ru51 -1.36 5.44 12.41; Ru54 2.71 3.09 12.31; Ru55 1.37 5.45 12.41; Ru56 -0.01 7.82 12.30; Ru59 4.09 5.44 12.30; C65 -0.15 7.55 14.41; C66 1.08 6.77 14.36; C67 0.73 5.35 14.57; C68 -0.77 5.27 14.53; C69 -1.26 6.61 14.46; H70 -0.19 8.52 14.90; H71 2.02 7.17 14.73; H72 1.31 4.38 13.75; H73 1.24 4.85 15.40; H74 -1.31 4.47 15.01; H75 -2.25 6.90 14.80", "the path's end": "Ru50 -0.01 3.08 12.29; Ru51 -1.33 5.42 12.42; Ru54 2.72 3.09 12.30; Ru55 1.37 5.44 12.31; Ru56 0.03 7.79 12.42; Ru59 4.08 5.45 12.30; C65 -0.95 7.63 14.45; C66 0.46 7.35 14.50; C67 0.63 5.87 14.77; C68 -0.74 5.27 14.50; C69 -1.69 6.35 14.45; H70 -1.40 8.54 14.81; H71 1.14 8.05 14.96; H72 1.51 5.36 14.25; H73 0.94 5.69 15.81; H74 -1.00 4.32 14.96; H75 -2.70 6.28 14.82"}, "run_times": ["search for the lowest product with the learned potential PET-MAD and D3(BJ), 2 runs (75 atoms): 128 to 605 s each on 16 vCPUs (AMD EPYC, Intel Xeon).", "first guesses at the step's saddles with the learned potential PET-MAD and D3(BJ), 2 runs (75 atoms): 348 to 417 s each on 16 vCPUs (AMD EPYC).", "relaxations with a learned potential, and not DFT, 2 runs (64 to 75 atoms): 3 to 14 s each on one shared H100.", "checks of the proposed structures with the learned potential PET-MAD and D3(BJ), 3 runs (75 atoms): 20 to 79 s each on 8 vCPUs (AMD EPYC).", "r²SCAN+rVV10 relaxation in our DFT code, with the learned potential PET-MAD choosing the steps, 9 runs (64 to 75 atoms): 63 to 222 s each on 16 vCPUs (AMD EPYC, Intel Xeon, Intel Xeon Platinum 8375C).", "r²SCAN+rVV10 single point in our DFT code, with a search for lower electronic states, 12 runs (64 to 75 atoms): 371 to 2,373 s each on 16 vCPUs (AMD EPYC, AMD EPYC 9755, Intel Xeon).", "r²SCAN+rVV10 relaxation of a molecule in our DFT code, with the learned potential PET-MAD choosing the steps, 3 runs (11 atoms): 28 to 69 s each on 8 vCPUs (AMD EPYC, Intel Xeon).", "r²SCAN+rVV10 single point of a molecule in our DFT code, with a search for lower electronic states, 3 runs (11 atoms): 58 to 81 s each on 8 vCPUs (AMD EPYC, AMD EPYC 9755, Intel Xeon).", "search for the step's paths with the learned potential PET-MAD and D3(BJ) (75 atoms): 4,942 s on 16 vCPUs (AMD EPYC).", "searches for saddles and their ends with a learned potential, and not DFT, 3 runs (75 atoms): 5 to 244 s each on one shared H100.", "turning groups about their bonds, with no energies: 2 s on 4 vCPUs (AMD EPYC).", "r²SCAN+rVV10 search for saddles and their ends in our DFT code, with the learned potential PET-MAD choosing the steps (75 atoms): 2,019 s on 16 vCPUs (AMD EPYC).", "rev-vdW-DF2 single point of a molecule in our DFT code, with a search for lower electronic states (11 atoms): 36 s on 8 vCPUs (AMD EPYC 9755).", "RPBE single point of a molecule in our DFT code, with a search for lower electronic states (11 atoms): 18 s on 8 vCPUs (AMD EPYC 9755).", "rev-vdW-DF2 single point in our DFT code, with a search for lower electronic states (75 atoms): 358 s on 16 vCPUs (Intel Xeon).", "RPBE single point in our DFT code, with a search for lower electronic states (75 atoms): 331 s on 16 vCPUs (AMD EPYC).", "rev-vdW-DF2 single points on 3 structures in our DFT code, with a search for lower electronic states (75 atoms): 970 s on 16 vCPUs (Intel Xeon).", "RPBE single points on 3 structures in our DFT code, with a search for lower electronic states (75 atoms): 1,020 s on 16 vCPUs (Intel Xeon).", "r²SCAN+rVV10 force constants by finite differences in our DFT code, 4 runs (64 to 75 atoms): 1,433 to 8,514 s each on 16 vCPUs (AMD EPYC, Intel Xeon).", "r²SCAN+rVV10 force constants by finite differences in our DFT code (11 atoms): 390 s on 8 vCPUs (AMD EPYC 9755)."]}